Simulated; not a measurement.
{"formula": "MgZnNI", "space_group": "Pnma", "property": "spin–orbit splittings at the band edges", "method": {"name": "r²SCAN with spin–orbit coupling", "program": "dft", "known_error": "In our tests on 11 semiconductors with no atom heavier than tellurium, r²SCAN's split-off energies were typically 5% under the measured ones (in Carrier and Wei, arXiv:cond-mat/0403409), while its gaps are usually too narrow, and its spin splittings have had only one test against measurement (Sakano et al., arXiv:1205.3005)."}, "notes": ["The bands, and so the gap, were made self-consistent with spin–orbit coupling, with no atom moved.", "The crystal has an inversion, which with time reversal keeps every level twofold, so no band's spins are split.", "Coordinates of k are in the reciprocal axes of the conventional cell.", "The remaining notes are on the crystal's structure and ground state.", "The gap in r²SCAN is typically 20 to 30% too narrow, by our tests."], "structure": {"cell": {"a": 6.659, "b": 6.071, "c": 8.229}, "sites": [["Mg", "4c", 0.1492, 0.25, 0.3145], ["Zn", "4a", 0, 0, 0], ["N", "4c", 0.448, 0.25, 0.3738], ["I", "4c", 0.424, 0.25, 0.8762]], "relaxed_in": "r²SCAN", "starting_structure": "a calculated one, made by putting other elements into a structure from the Materials Project or the Crystallography Open Database and relaxing it with the learned potential PET-OMat"}, "values": {"r²SCAN_gap_without_the_coupling_eV": 3.06, "r²SCAN_gap_with_the_coupling_eV": 2.97, "valence_top_at": "near k = (0, 0.42, 0)", "conduction_bottom_at": "Γ", "valence_spin_splitting_meV": 0, "valence_spin_splitting_coefficient_α_eV_Å": 0, "conduction_spin_splitting_meV": 0, "conduction_spin_splitting_coefficient_α_eV_Å": 0}, "ground_state": {"method": "r²SCAN", "program": "dft", "energy_above_hull_meV_per_atom": 2, "magnetic_order": "none"}, "notes_on_the_results": {"notes": ["Without the coupling, neither edge is a threefold level that lies clear of the other bands, so no split-off energy is given."]}, "run_times": {"this_property": ["r²SCAN+SOC single point with band energies (16 atoms, 36 k-points, with a search for the band edges over many further k-points): 10 s on 16 vCPUs (AMD EPYC)."]}}